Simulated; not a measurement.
{"formula": "MgIn2O4", "space_group": "P4_122", "property": "quasiparticle band gap", "method": {"name": "G₀W₀ from r²SCAN, without phonons or spin–orbit coupling, but for the values that name the coupling", "program": "dft", "known_error": "In our tests on 25 oxides such as SnO₂, CaO and LaAlO₃, G₀W₀ from r²SCAN missed 12 measured band gaps by 0.4 eV on average, either way, and lay 0.3 above 13 edges of absorption."}, "notes": ["For the gap with spin–orbit coupling, each band edge is moved as the coupling moves it in r²SCAN.", "Excitons absorb light below this gap: by some tens of meV in a covalent semiconductor, by up to several tenths of an eV in an oxide, and by 1 to 4 eV where molecular ions or separate groups, such as NO₂⁻ or VO₄³⁻, hold them.", "The DFT code gives the quasiparticle levels, and our own scripts extrapolate them in plane waves and k-points and interpolate them onto a denser mesh of k-points."], "caution": "Some of these results are doubtful; see the notes after them.", "structure": {"cell": {"a": 6.278, "c": 8.883}, "sites": [["Mg", "4a", 0, 0.2371, 0], ["In", "4b", 0.5, 0.2374, 0], ["In", "4c", 0.2485, 0.2485, 0.375], ["O", "8d", 0.0137, 0.2434, 0.7644], ["O", "8d", 0.2447, 0.4752, 0.9946]], "relaxed_in": "r²SCAN", "starting_structure": "a calculated one from the Open Quantum Materials Database"}, "values": {"band_gap_eV": 3.6, "gap_type": "indirect, but nearly direct", "valence_top_at": "X", "conduction_bottom_at": "Γ", "least_direct_gap_eV": 3.63, "least_direct_gap_at": "Γ", "numerical_error_eV": 0.08, "quasiparticle_weight_at_valence_top": 0.76, "quasiparticle_weight_at_conduction_bottom": 0.83, "gap_between_the_same_states_in_r²SCAN_eV": 2.1, "gap_between_the_same_states_with_bare_exchange_eV": 10.7, "band_gap_with_spin_orbit_eV": 3.6, "least_direct_gap_with_spin_orbit_eV": 3.63}, "ground_state": {"method": "r²SCAN", "program": "dft", "energy_above_hull_meV_per_atom": 27, "band_gap_eV": 2.1, "magnetic_order": "none"}, "notes_on_the_results": {"notes": ["Other k-points, in another valley or along a flat band, lie so near an edge in energy that whether the gap is direct is too close to tell. Taken at face value, the valence band is 0.03 eV lower at Γ than at X.", "On 16 k-points, with the screening and the empty bands cut off at 100 eV, G₀W₀'s gap is an unconverged 3.14 eV. Extrapolating the mesh, from 8 and 16 points, changes that by +0.03 eV. Extrapolating the basis, by runs with harder PAW files and cutoffs of up to 260 eV on a coarser mesh, and by a remainder that is fitted to higher cutoffs in small cells, changes it by +0.44 eV. The numerical error is about ±0.08 eV, mostly from the basis.", "Spin–orbit coupling changes r²SCAN's gap by under 0.02 eV."]}, "run_times": {"this_property": ["G₀W₀@r²SCAN quasiparticle energies with their ground state, 4 runs (28 atoms): from 15 s (2 k-points, 915 bands, 100 eV screening cutoff) to 89 s (2 k-points, 1,837 bands, 165 eV screening cutoff) on 4 vCPUs (AMD EPYC), summing to 3.4 min.", "G₀W₀@r²SCAN quasiparticle energies with their ground state, 2 runs (28 atoms): 41 s (16 k-points, 915 bands, 100 eV screening cutoff) and 85 s (2 k-points, 3,485 bands, 260 eV screening cutoff) on 16 vCPUs (AMD EPYC).", "r²SCAN single point with band energies (28 atoms, 36 k-points, bands at 2 k-points): 10 s on 4 vCPUs (AMD EPYC).", "r²SCAN+SOC single point with band energies (28 atoms, 36 k-points, with a search for the band edges over many further k-points): 26 s on 16 vCPUs (AMD EPYC).", "Together these used 55 vCPU-minutes."]}}